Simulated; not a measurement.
{"material": "amorphous Si₅₆La₂₉Al₁₅ oxide", "family": "silicate glasses and oxynitrides", "design": {"base": "Si", "second": "La", "second_percent": 29, "third": "Al", "third_percent": 15, "fourth": null, "fourth_percent": 0, "nitrogen": 0}, "nominal_atomic_percent": {"Al": 5.4, "La": 10.43, "O": 64.03, "Si": 20.14}, "method": "One cell of this glass, which learned potentials quenched from the melt and DFT then relaxed. One cell's values scatter about the glass's. Springs kept the hot anions from pairing. So fast a quench leaves more disorder than a real glass has, and the composition may really crystallise or unmix. VASP then calculated the cells in r²SCAN+rVV10 at one k-point, without spin. A cell counts as relaxed if no force is over 0.15 eV/Å. A learned potential proposes how the ions follow a strain or a field, and directions in which it slides are pinned. That can leave one cell's modulus a fifth too high. The moduli are Voigt's averages, an upper bound. Neighbours are counted within 1.32 times the cation's usual distance to its three nearest anions, and their means are over the cations. The mean bond length averages each kind of bond's median. The formation energy is from the elements' crystals and molecules, whose runs had their own cutoff and k-meshes, with no correction. The electrons' responses are plain r²SCAN's. The spectrum is of independent electrons on a finer mesh, with the empty bands raised by HSE06's shift. Tauc's line is fitted where α is 30,000 to 200,000 per cm, and no gap is given where it ends well below the cells' lowest transitions. The index is at 633 nm, from ε∞ in a finite field, with that spectrum's dispersion.", "check_against_measurements": {"summary": "Against measurements on dense films and bulk glasses of oxides and oxynitrides, this method's mean error, and its root-mean-square error in a change, were: density 1% low and 5% (45 cases); Young's modulus 18% low and 21% (29 cases); index 1% high and 3% (34 cases); dielectric constant κ 3% low and 37% (76 cases); Tauc gap 13% low and 23% (31 cases, and 1 with no value). Over amorphous materials of all sorts, they were 1% high and 2% for 50 bond lengths, and 1% high and 13% for 53 coordination numbers. No formation energy or thermal conductivity was compared.", "properties": {"density": {"bar": "met", "least_change_taken_as_resolved": "12%"}, "Young's modulus": {"bar": "missed, with an error in a change of 21% (23% among films), against a bar of 11% and 64% for predicting no change", "least_change_taken_as_resolved": "26%"}, "refractive index": {"bar": "missed, with an error in a change of 4.1% among films, against a bar of 3.5% and 19% for predicting no change", "least_change_taken_as_resolved": "7%"}, "dielectric constant κ": {"bar": "missed, with an error in a change of 37% (45% among films), against a bar of 15% and 90% for predicting no change", "least_change_taken_as_resolved": "57%"}, "Tauc gap": {"bar": "missed, with an error in a change of 23%, against a bar of 9% and 39% for predicting no change", "least_change_taken_as_resolved": "26%"}, "mean bond length": {"bar": "missed, with an error in a change of 2.7% among films, against a bar of 2% and 22% for predicting no change", "least_change_taken_as_resolved": "4%"}, "mean coordination number": {"bar": "missed, with an error in a change of 13% (15% among films), against a bar of 10% and 69% for predicting no change", "least_change_taken_as_resolved": "17%"}}}, "atoms_in_the_cell": {"Al": 6, "La": 10, "O": 64, "Si": 20}, "density_g_per_cm3": 3.574, "youngs_modulus_gpa": 76.829, "mean_coordination": 4.861, "mean_bond_length_angstrom": 2.001, "formation_energy_ev_per_atom": -3.28, "static_dielectric_constant": 8.355, "refractive_index": 1.658, "tauc_gap_ev": 6.608, "bulk_modulus_gpa": 64.876, "shear_modulus_gpa": 29.49, "electronic_dielectric_constant": 2.709, "hse06_gap_between_levels_at_gamma_ev": 5.989, "failures": [], "structure_from_the_learned_potential": {"cubic_cell_side_angstrom": 11.348, "positions_angstrom": {"Al": [[4.693, 2.094, 9.596], [6.116, 8.906, 3.799], [3.861, 0.437, 6.936], [7.046, 7.367, 6.278], [3.454, 11.344, 0.053], [10.924, 3.537, 5.638]], "La": [[3.798, 4.789, 0.166], [5.634, 9.695, 9.325], [1.113, 5.503, 3.069], [8.758, 9.657, 0.819], [7.447, 2.283, 4.103], [3.045, 8.299, 1.189], [0.29, 10.221, 10.195], [4.817, 5.461, 3.801], [0.759, 0.356, 5.321], [8.454, 5.132, 1.522]], "O": [[2.169, 3.763, 1.592], [5.262, 8.11, 0.101], [2.813, 8.135, 5.968], [9.731, 8.192, 5.816], [9.834, 8.807, 3.174], [9.275, 3.889, 5.221], [7.959, 5.934, 6.252], [0.291, 2.711, 4.241], [0.452, 5.024, 5.872], [5.856, 5.685, 1.195], [9.476, 11.343, 10.626], [2.523, 3.679, 6.891], [7.91, 2.157, 10.741], [10.393, 8.304, 10.802], [9.819, 2.12, 9.053], [2.721, 6.667, 10.385], [5.307, 0.852, 3.376], [6.698, 10.129, 2.704], [7.702, 0.476, 8.682], [4.313, 10.642, 1.476], [5.368, 6.986, 5.804], [9.061, 6.932, 9.069], [1.831, 8.453, 8.576], [3.515, 1.109, 5.365], [2.639, 10.55, 6.982], [7.345, 8.384, 7.633], [7.808, 9.123, 10.019], [5.0, 9.371, 5.033], [7.185, 3.121, 1.725], [0.536, 9.282, 6.518], [6.583, 0.651, 1.024], [3.517, 3.565, 9.497], [0.287, 6.445, 9.389], [4.632, 0.372, 10.175], [3.322, 1.562, 8.18], [10.456, 4.102, 2.416], [2.483, 9.954, 11.013], [5.369, 7.748, 2.704], [2.756, 5.493, 4.972], [11.115, 2.248, 6.754], [2.526, 1.414, 0.364], [0.391, 1.793, 1.833], [9.779, 9.336, 8.157], [9.35, 6.336, 3.998], [7.538, 8.178, 4.617], [4.596, 8.655, 7.684], [11.046, 10.022, 1.296], [0.35, 0.322, 8.391], [7.245, 1.619, 6.203], [7.675, 7.544, 1.371], [2.772, 1.614, 2.989], [4.753, 3.18, 4.088], [5.493, 0.021, 7.411], [3.148, 6.122, 2.121], [10.015, 10.878, 5.862], [0.89, 7.837, 2.407], [9.891, 5.714, 11.293], [5.345, 2.767, 11.189], [5.945, 2.398, 8.43], [2.23, 6.051, 7.702], [1.032, 2.841, 8.932], [0.842, 10.168, 3.692], [9.436, 1.655, 3.16], [7.256, 4.816, 3.921]], "Si": [[10.277, 9.516, 6.607], [4.04, 1.753, 3.99], [1.959, 2.16, 1.663], [6.732, 2.222, 0.49], [2.033, 9.066, 7.066], [2.006, 5.137, 6.365], [6.084, 7.301, 1.233], [9.169, 7.93, 4.346], [5.663, 11.231, 2.12], [8.531, 8.425, 8.755], [10.716, 2.552, 2.856], [2.535, 2.974, 8.347], [8.457, 5.231, 4.924], [1.811, 6.853, 9.062], [6.647, 1.209, 7.615], [4.43, 8.317, 6.134], [11.227, 1.843, 8.32], [10.262, 6.8, 10.195], [8.741, 1.147, 9.777], [0.074, 9.24, 2.653]]}}, "structure_relaxed_by_dft": {"cubic_cell_side_angstrom": 11.338, "positions_angstrom": {"Al": [[4.687, 2.084, 9.593], [6.116, 8.903, 3.805], [3.865, 0.436, 6.935], [7.032, 7.36, 6.277], [3.452, 11.33, 0.054], [10.92, 3.529, 5.63]], "La": [[3.793, 4.788, 0.17], [5.61, 9.667, 9.323], [1.112, 5.493, 3.073], [8.744, 9.659, 0.836], [7.446, 2.281, 4.103], [3.04, 8.308, 1.225], [0.284, 10.191, 10.173], [4.826, 5.458, 3.795], [0.78, 0.353, 5.314], [8.452, 5.123, 1.502]], "O": [[2.174, 3.762, 1.611], [5.26, 8.112, 0.113], [2.791, 8.139, 5.938], [9.726, 8.197, 5.822], [9.821, 8.814, 3.184], [9.273, 3.877, 5.213], [7.955, 5.933, 6.255], [0.292, 2.707, 4.227], [0.457, 5.019, 5.859], [5.844, 5.676, 1.199], [9.475, 11.335, 10.624], [2.518, 3.664, 6.889], [7.899, 2.159, 10.724], [10.354, 8.286, 10.793], [9.805, 2.118, 9.034], [2.719, 6.65, 10.375], [5.314, 0.851, 3.374], [6.706, 10.11, 2.695], [7.705, 0.463, 8.675], [4.313, 10.637, 1.477], [5.358, 6.992, 5.785], [9.039, 6.933, 9.037], [1.832, 8.447, 8.569], [3.534, 1.125, 5.37], [2.639, 10.551, 6.969], [7.322, 8.395, 7.623], [7.782, 9.117, 10.024], [4.988, 9.384, 5.026], [7.178, 3.121, 1.726], [0.533, 9.291, 6.532], [6.584, 0.646, 1.018], [3.521, 3.561, 9.492], [0.28, 6.45, 9.361], [4.627, 0.361, 10.164], [3.313, 1.55, 8.183], [10.449, 4.106, 2.413], [2.472, 9.942, 11.023], [5.369, 7.745, 2.71], [2.772, 5.483, 4.969], [11.129, 2.246, 6.745], [2.556, 1.43, 0.36], [0.388, 1.794, 1.81], [9.76, 9.35, 8.16], [9.36, 6.332, 4.008], [7.53, 8.164, 4.615], [4.551, 8.64, 7.674], [11.033, 10.012, 1.29], [0.359, 0.322, 8.396], [7.245, 1.601, 6.199], [7.678, 7.527, 1.379], [2.763, 1.592, 2.989], [4.741, 3.187, 4.046], [5.492, 0.006, 7.407], [3.144, 6.137, 2.115], [10.016, 10.89, 5.854], [0.867, 7.819, 2.407], [9.878, 5.677, 11.248], [5.333, 2.757, 11.185], [5.938, 2.382, 8.426], [2.241, 6.047, 7.688], [1.027, 2.844, 8.94], [0.854, 10.154, 3.688], [9.416, 1.658, 3.136], [7.253, 4.813, 3.923]], "Si": [[10.266, 9.527, 6.61], [4.038, 1.75, 3.979], [1.961, 2.155, 1.662], [6.728, 2.219, 0.488], [2.034, 9.066, 7.059], [2.013, 5.126, 6.358], [6.081, 7.296, 1.241], [9.161, 7.927, 4.354], [5.669, 11.216, 2.119], [8.509, 8.434, 8.748], [10.705, 2.549, 2.842], [2.529, 2.965, 8.35], [8.457, 5.227, 4.927], [1.811, 6.845, 9.048], [6.646, 1.192, 7.612], [4.412, 8.318, 6.117], [11.219, 1.844, 8.313], [10.237, 6.786, 10.166], [8.736, 1.144, 9.767], [0.067, 9.233, 2.652]]}}, "run_times": ["melt and quench on the learned potential PET-MAD-S 1.6 (with VASP's single points, to correct its pressure), 6 runs (100 to 103 atoms): 5,514 to 5,962 s each on 4 vCPUs (AMD EPYC).", "r²SCAN+rVV10 relaxation in VASP, 6 runs (100 to 103 atoms): 334 to 1,359 s each on 16 vCPUs (AMD EPYC, Intel Xeon).", "r²SCAN response to a field in VASP, 4 runs (100 to 103 atoms): 1,202 to 2,603 s each on 16 vCPUs (AMD EPYC, Intel Xeon).", "r²SCAN response to a field in VASP (again, by damped steps, as the Born charges had missed their sum rule), 2 runs (100 atoms): 2,965 to 3,405 s each on 16 vCPUs (AMD EPYC).", "r²SCAN+rVV10 force constants in VASP, 4 runs (100 to 103 atoms): 510 to 1,167 s each on 16 vCPUs (AMD EPYC).", "r²SCAN+rVV10 elastic constants in VASP, 6 runs (100 to 103 atoms): 1,259 to 1,653 s each on 16 vCPUs (AMD EPYC, Intel Xeon).", "HSE06 levels in VASP, 4 runs (100 to 103 atoms): 211 to 300 s each on 16 vCPUs (AMD EPYC, Intel Xeon).", "r²SCAN optical spectrum in VASP, 4 runs (100 to 103 atoms): 673 to 1,012 s each on 16 vCPUs (AMD EPYC, Intel Xeon)."]}